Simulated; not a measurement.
{"formula": "K2CeEr2S6", "space_group": "C2/m", "property": "relaxed structure and formation energy", "method": {"name": "r²SCAN+rVV10", "program": "our DFT code", "known_error": "On compounds with a large volume per atom in our tests, it missed measured formation enthalpies by 0.06 eV per atom and volumes by 1.7% on average. Its competing phases and elements may have used any of our builds. Put on one zero, their energies agreed within 0.13 meV per atom in nine of ten, but about one magnetic run in fifty ended in another state."}, "notes": ["A learned potential took the relaxation's first steps, and DFT finished it. No distortion of lower symmetry was looked for, except any that an order of spins or orbitals brings, so the crystal may be unstable against one.", "The hull is built from a list of measured and predicted phases of these elements, in the same method. Most of those were relaxed by a learned potential and then loosely by DFT, which in a few left the potential's cell as it was.", "A label such as S1 counts that element's sites, in the structure's order.", "The formation energy is relative to bcc K, fcc Ce, hcp Er (taken without spin, though weak 5d moments would lower that metal by about 20 meV per atom in r²SCAN with 4f frozen) and orthorhombic S₈.", "Our list of phases has no other structure of this formula, so none was compared.", "Er is calculated as trivalent, with its 4f electrons held in the core, so their moment and levels are left out. Its PAW file is pslibrary's, regenerated with an added f projector that was set by agreement with VASP.", "Holding 4f in the core leaves false steps in formation energy from one lanthanide to the next. The energy above the hull mostly cancels these steps. r²SCAN leaves the 4f electron of trivalent Ce at the Fermi level, which can make an insulator a metal. A partly filled 4f shell has several states in r²SCAN, and a calculation can end in one that is up to 0.1 eV per atom above the lowest. A frozen 4f shell overstates the lanthanides' contraction. In our r²SCAN tests against measured cells, insulators' volumes were typically 2% too large with Pr or Nd and 1 to 2% too small with Dy to Tm, against 0.5% too large with Y, La or Lu.", "The gap in r²SCAN+rVV10 is typically 20 to 30% too narrow, by our tests."], "caution": "Some of these results are doubtful; see the notes after them.", "values": {"formation_energy_eV_per_atom": -2.133, "energy_above_hull_meV_per_atom": 40, "band_gap_eV": 1.46, "gap_is_direct": true, "least_direct_gap_eV": 1.46, "density_g_per_cm3": 4.09, "volume_Å3_per_atom": 27.54, "magnetic_order_without_the_4f_moments_of_Er": "none", "dimensions_of_bonding": 3, "is_polar": false, "nearest_neighbours_Å": {"Er–S": 2.71, "Ce–S": 2.72, "K–S": 3.18}, "neighbours": {"K": "6 S (2 at 3.18 and 4 at 3.20 Å) [KS₆ octahedron, angles 77 to 104°]", "Ce": "6 S (2 at 2.72 and 4 at 2.73 Å) [CeS₆ octahedron, angles 85 to 95°]", "Er": "6 S (2 at 2.71 and 4 at 2.72 Å) [ErS₆ octahedron, angles 86 to 94°]", "S1": "2 Er at 2.72 Å, 1 Ce at 2.72 Å and 2 K at 3.20 Å", "S2": "2 Er at 2.71 and 2.72 Å, 1 Ce at 2.73 Å and 2 K at 3.18 and 3.20 Å"}, "shortest_distances_of_other_pairs_Å": {"K–K": 3.97, "Er–Er": 3.97, "Ce–Er": 3.97}, "lowest_mixture_of_other_formulas": [{"formula": "KErS2", "space_group": "R-3m", "share_of_atoms": 0.67, "formation_energy_eV_per_atom": -2.207, "structure_is_from": "the Materials Project"}, {"formula": "Ce3S5", "space_group": "Pnma", "share_of_atoms": 0.153, "formation_energy_eV_per_atom": -2.321, "structure_is_by_analogy": true}, {"formula": "KCe2S6", "space_group": "Immm", "share_of_atoms": 0.129, "formation_energy_eV_per_atom": -1.72, "structure_is_by_analogy": true}, {"formula": "CeEr3S6", "space_group": "P2_1/m", "share_of_atoms": 0.048, "formation_energy_eV_per_atom": -2.443, "structure_is_from": "the Materials Project"}], "energy_above_that_mixture_meV_per_atom": 40}, "structure": {"cell": {"a": 6.882, "b": 11.943, "c": 7.721, "beta": 107.34}, "sites": [["K", "4g", 0, 0.1675, 0], ["Ce", "2c", 0, 0, 0.5], ["Er", "4h", 0, 0.3338, 0.5], ["S", "4i", 0.2671, 0, 0.3019], ["S", "8j", 0.2324, 0.1681, 0.6979]], "relaxed_in": "r²SCAN+rVV10", "before_relaxation": {"source": "a calculated one from the Alexandria database", "space_group": "C2/m", "cell": {"a": 6.944, "b": 12.041, "c": 7.863, "beta": 107.23}, "sites": [["K", "4g", 0, 0.1675, 0], ["Ce", "2c", 0, 0, 0.5], ["Er", "4h", 0, 0.3338, 0.5], ["S", "4i", 0.267, 0, 0.3057], ["S", "8j", 0.2308, 0.1681, 0.6944]]}}, "notes_on_the_results": {"notes": ["Through its 6 S, Ce shares edges with 6 Er. Through its 6 S, Er shares edges with 3 Ce and 3 Er. That count leaves out K.", "No moments survive from a start with parallel spins.", "The band gap is direct, at Γ. The conduction bands are as low at the zone-boundary point k = (0.5, 0.5, −0.5), to within 0.01 eV. Here k is in the reciprocal axes of the conventional cell.", "Its Ce comes out tetravalent, with no moment, which is doubtful in a compound without N, O, F or Cl: in our tests Ce was trivalent in all 30 such compounds that had a gap and a measured structure, though most of their formulas ask for that. So the real crystal, if it exists, may have moments on Ce, and then a narrower gap or none, whatever the method's usual error."]}, "run_times": {"relaxation_and_ground_state": ["The learned potential PET-OMat, first guess at the structure, which DFT may not use (11 atoms): 7 s on 4 vCPUs (Intel Xeon).", "Our DFT code, r²SCAN+rVV10 single point (11 atoms, 40 k-points, spin-polarised): 21 s on 4 vCPUs (Intel Xeon).", "Our DFT code, r²SCAN+rVV10 single point (11 atoms, 180 k-points): 10 s on 16 vCPUs (Intel Xeon).", "Our DFT code, r²SCAN+rVV10 relaxation (11 atoms, 40 k-points, 5 steps): 12 s on 16 vCPUs (Intel Xeon).", "Our DFT code, r²SCAN+rVV10 single point with band energies, 2 runs (11 atoms, 40 k-points): 7 s (bands at 77 k-points) and 10 s (bands at 33 k-points) on 16 vCPUs.", "Together these used 12 vCPU-minutes."]}}